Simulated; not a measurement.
{"formula": "InSn2Bi", "space_group": "I4/mmm", "property": "Bader charges", "method": {"name": "r²SCAN+rVV10, with Bader's analysis of the density", "program": "our DFT code", "known_error": "In our tests on over 100 crystals, our DFT code's and VASP's mean charges of an element differed by 0.01 e in the median, and by about 0.3 e at most, in perchlorates, where our DFT code's match a calculation with all the electrons."}, "notes": ["A Bader charge is not an oxidation state: in a salt it's usually smaller, and in an alloy it also counts how the atoms share the space.", "Our own script averages the atoms' charges, and gives any maximum of the density on a bond between two like atoms of a non-metal or metalloid to those atoms.", "Electrons between the atoms, as in an electride, count as an atom's unless the density has a maximum there.", "The values leave out spin–orbit coupling."], "caution": "The crystal's structure or ground state is in some doubt; see the notes after the results.", "structure": {"cell": {"a": 6.174, "c": 6.148}, "sites": [["In", "2a", 0, 0, 0], ["Sn", "4c", 0, 0.5, 0], ["Bi", "2b", 0, 0, 0.5]], "relaxed_in": "r²SCAN+rVV10", "starting_structure": "a calculated one from the Alexandria database"}, "values": {"mean_charges_e": {"In": 0.19, "Sn": 0.0, "Bi": -0.19}, "mean_basin_volumes_Å3": {"In": 26.1, "Sn": 29.3, "Bi": 32.5}}, "ground_state": {"method": "r²SCAN+rVV10", "program": "our DFT code", "energy_above_hull_meV_per_atom": 107, "magnetic_order": "none"}, "notes_on_the_results": {"notes": ["The remaining notes are on the crystal's structure and ground state.", "The crystal's relaxation began in space group Cm with 4 atoms in the primitive cell, and ended within 0.03 Å of the higher symmetry of space group I4/mmm.", "Started from a learned potential's guess instead, DFT relaxes the crystal into another form, with space group Cm and 28.47 Å³ per atom, which is 31 meV per atom lower, and which the energy above the hull doesn't count."]}, "run_times": {"this_property": ["Our DFT code, r²SCAN+rVV10 single point with Bader charges (4 atoms, 1,872 k-points): 15 s on 16 vCPUs (AMD EPYC)."]}}